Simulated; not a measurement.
{"step": "AlCl2* → AlCl* + Cl*", "face": "Ni(111)", "about": "Part of a network of reactions for the thermal atomic layer deposition of Ni on itself. The slab was cut from the crystal at rev-vdW-DF2's lattice (a = 3.497 Å), and is 6.1 Å thick, with its lowest 50% of atoms held. It's a magnet in rev-vdW-DF2, with up to 0.7 μB on an atom, and the learned potentials that proposed its structures take no spin. In rev-vdW-DF2's tests of this slab with Cl, CO and an adatom, a finer k-mesh than the energies' moved an energy of adsorption by up to 0.01 eV (0.8%), a wider cell (where the site was the same) by 0.007 eV (0.4%), and more held layers by 0.01 eV (0.6%), where the percentages are of those energies' mean size. r²SCAN+rVV10 makes the clean slab a stronger magnet than rev-vdW-DF2 does (0.81 μB an atom against 0.65), and can stand apart on it: counted from CH₄ and H₂, it puts a C atom 0.48 eV higher, against at most 0.13 on the pure metals without spin.", "method": "Plane-wave PAW DFT in our DFT code. rev-vdW-DF2 made the structures and vibrations, from starts that learned potentials proposed, and r²SCAN+rVV10, optB88-vdW and RPBE are single points on those structures. optB88-vdW is close kin to rev-vdW-DF2, so their agreement shows little, and RPBE has no dispersion, so it binds large fragments too weakly. A star marks what is adsorbed. Each fragment is alone in its cell on a clean face, where a film that grows is crowded and rough. Energies are electronic, with no zero-point energy unless they say so. The slab is Ni64, with its lowest 32 atoms held, in a cell of 0.85 nm² by 22.5 Å, with a dipole correction. Its k-mesh is 2×2 shifted for structures and 3×3 shifted for energies, which are extrapolated from a Gaussian smearing of 0.2 eV. Each energy had a search for lower electronic states. rev-vdW-DF2's also tested for a magnet, and the other methods have spin only where it found one. Wavenumbers are with the slab held still, so by the reduced mass the stretch of a bond to one of its atoms is too low, by up to about half where that atom is much the lighter. Reactants and products are each at their lowest found, and apart, from runs that aren't among those timed here. Atoms count as bonded within 1.22 times the sum of their covalent radii plus 0.1 Å, and hollows of different stacking aren't told apart.", "search": "The learned potential PET-MAD began 18 scans and 40 guesses with the bonds half made, and refined the lowest, which it also tried at 24 other places. Another learned potential climbed from 32 copies of the lowest tops. DFT tried 1 of the lowest paths, and a lower one may exist. Moves between sites and conformers are taken to be faster than the step. One calculator jumped between all these structures, which is the likely cause of any warning on its trajectory's energy.", "known_errors": ["Against 15 barriers of small molecules on Ru, Rh, Ir and NiAl, derived from measurements (three are those of functionals that match molecular beams, one of them RPBE), the mean absolute error was 0.41 eV (46% of the mean size) in rev-vdW-DF2, 0.50 (55%) in r²SCAN+rVV10, 0.35 (39%) in optB88-vdW and 0.16 (18%) in RPBE. On average rev-vdW-DF2 put the 7 from the gas 0.56 eV (77%) too low, the 5 splittings on the surface 0.29 eV (31%) too low and the 3 recombinations 0.28 eV (22%) too high. In rev-vdW-DF2, 29 differences between them of over 0.2 eV (0.87 on average) were 58% off, and 86% had the right sign. So rev-vdW-DF2 missed our pass mark (0.2 eV and 25%, with differences under 50% off and 85% right in sign). RPBE met it. Trends between faces are barely tested. No measured case had a halogen, a precursor or a large ligand, or was on Mo or a silicide.", "In all 26 whole reactions that were checked against tabulated enthalpies (of metal halides, carbonyls and RuO₄), all four methods put the way from the gaseous precursor to the film too far uphill, by a mean 1.6 to 1.9 eV a molecule (47% to 57% of the mean size). Their spread doesn't show this error, and how it's shared among the steps is unknown.", "A random 162 steps were searched again on PET-MAD alone, about three times as hard and from another seed. In rev-vdW-DF2 its top was over 0.1 eV lower (about 14% of a typical barrier) in 24, and that much higher in 11. Only 10 of the lower ones were converged saddles that lead to the products, and those were at most 0.5 eV lower.", "As a test of the program alone, VASP made r²SCAN+rVV10 single points on the same structures for 1099 steps of smaller fragments without spin. Its barriers differed from our DFT code's by a mean 0.004 eV (0.6% of their mean size), and by at most 0.03."], "outcome": "The top is a saddle that was converged on DFT's forces, with a negative curvature along its mode. DFT relaxations from its two sides gave the structures before and after it. Those could stop at 0.05 eV/Å, so either may be a shelf and no true minimum.", "top_above_the_reactants_eV": {"rev-vdW-DF2": 0.1, "r²SCAN+rVV10": 0.09, "optB88-vdW": 0.12, "RPBE": 0.17, "range": "0.08 eV, 67% of their mean size (0.03 eV without RPBE)"}, "reaction_energy_eV": {"rev-vdW-DF2": -0.25, "r²SCAN+rVV10": -0.31, "optB88-vdW": -0.18, "RPBE": -0.11, "range": "0.20 eV, 94% of their mean size (0.13 eV without RPBE)", "signs": "agree"}, "rates": {"about": "By transition-state theory, at kT/h over the highest in free energy of the top and the two sides, with no tunnelling, diffusion or count of equivalent paths. Where two fragments meet, a constant is per site, and is to be multiplied by both coverages. The adsorbate's atoms vibrate harmonically on a rigid slab, with imaginary modes and those under 50 cm⁻¹ raised to that, which understates the entropy of what is loosely bound.", "°C": [200, 300, 400], "forward": {"rev-vdW-DF2_zero_point_change_to_the_top_eV": -0.01, "rev-vdW-DF2_prefactor_over_the_top_at_300_°C_per_s": "2.0e+12", "log10_rate_constant_per_s": {"rev-vdW-DF2": [11.3, 11.5, 11.6], "r²SCAN+rVV10": [11.5, 11.6, 11.8], "optB88-vdW": [11.1, 11.3, 11.5], "RPBE": [10.6, 10.9, 11.1], "range": [0.9, 0.7, 0.7], "range_without_RPBE": [0.4, 0.3, 0.3]}}, "backward": {"rev-vdW-DF2_zero_point_change_to_the_top_eV": -0.01, "rev-vdW-DF2_prefactor_over_the_top_at_300_°C_per_s": "5.0e+12", "log10_rate_constant_per_s": {"rev-vdW-DF2": [9.1, 9.7, 10.2], "r²SCAN+rVV10": [8.6, 9.3, 9.8], "optB88-vdW": [9.5, 10.1, 10.5], "RPBE": [9.9, 10.4, 10.7], "range": [1.3, 1.1, 0.9], "range_without_RPBE": [0.9, 0.8, 0.7]}}}, "in_rev-vdW-DF2": {"apart": {"AlCl2*": "Al to 4 Ni; Cl to 1 Ni", "AlCl*": "Al to 3 Ni", "Cl*": "Cl to 3 Ni"}, "along_the_path": {"before": {"eV_against_the_top_on_the_structures_mesh": -0.09, "parting_Al1–Cl2_Å": 2.25, "bonded": "Al to 4 Ni; Cl to 1 Ni"}, "top": {"eV_against_the_top_on_the_structures_mesh": 0.0, "parting_Al1–Cl2_Å": 2.4, "bonded": "Al to 3 Ni; Cl to 2 Ni"}, "after": {"eV_against_the_top_on_the_structures_mesh": -0.31, "parting_Al1–Cl2_Å": 3.92, "bonded": "Al to 3 Ni; Cl to 3 Ni"}}, "at_the_top": {"bonds_to_the_slab_Å": {"Al1–Ni(s)": [2.35, 2.38, 2.57], "Cl2–Ni(s)": [2.35, 2.64]}, "own_bonds_Å": {"Al1–Cl2": 2.4, "Al1–Cl3": 2.1}, "bader_charge_e": 0.5, "bader_charges_e": {"Al1": 1.91, "Cl2": -0.63, "Cl3": -0.79}, "work_function_eV": {"clean": 5.33, "with_it": 5.66}, "d_band_centre_of_the_bonded_atoms_when_clean_eV": -1.46, "moment_of_the_cell_μB": {"clean": 41.45, "with_it": 40.7}, "largest_move_of_a_slab_atom_Å": 0.09, "wavenumbers_cm-1": "39i 21 41 76 129 144 194 255 552", "structure_Å": "Al1 0.00 0.00 1.91; Cl2 -0.98 2.17 2.19; Cl3 0.27 -0.72 3.87; Ni(s) -0.01 -1.76 0.04; Ni(s) -1.28 0.32 -0.06; Ni(s) 1.27 0.36 -0.02; Ni(s) -2.49 2.51 0.05; Ni(s) 0.01 2.51 0.09"}}, "run_times": ["a search for a fragment's poses with the learned potential PET-MAD (67 atoms): 340 s on 16 vCPUs (Intel Xeon).", "a search for a step's saddles with the learned potential PET-MAD (67 atoms): 965 s on 16 vCPUs (Intel Xeon).", "rev-vdW-DF2 search for a saddle and its ends in our DFT code, with the learned potential PET-MAD choosing the steps (67 atoms): 1,956 s on 16 vCPUs (Intel Xeon).", "rev-vdW-DF2 relaxation of a slab in our DFT code (64 atoms): 78 s on 16 vCPUs (AMD EPYC).", "rev-vdW-DF2 single point on a slab in our DFT code, with a search for lower electronic states, 3 runs (64 to 67 atoms): 145 to 418 s each on 16 vCPUs (AMD EPYC, Intel Xeon).", "r²SCAN+rVV10 single point on a slab in our DFT code, with a search for lower electronic states, 2 runs (64 to 67 atoms): 550 to 1,370 s each on 16 vCPUs (Intel Xeon).", "optB88-vdW single point on a slab in our DFT code, with a search for lower electronic states, 2 runs (64 to 67 atoms): 158 to 215 s each on 16 vCPUs (AMD EPYC).", "RPBE single point on a slab in our DFT code, with a search for lower electronic states, 2 runs (64 to 67 atoms): 136 to 316 s each on 16 vCPUs (AMD EPYC, Intel Xeon).", "searches for saddles and their ends with a learned potential, and not DFT (67 atoms): 18 s on one shared H100.", "rev-vdW-DF2 force constants of an adsorbate by finite differences in our DFT code (67 atoms): 349 s on 16 vCPUs (AMD EPYC)."]}